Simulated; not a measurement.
{"material": "amorphous B₆₄Zn₃₆ oxide", "family": "silicate glasses and oxynitrides", "design": {"base": "B", "second": "Zn", "second_percent": 36, "third": null, "third_percent": 0, "fourth": null, "fourth_percent": 0, "nitrogen": 0}, "nominal_atomic_percent": {"B": 27.59, "O": 56.9, "Zn": 15.52}, "method": "The learned potential PET-MAD-S 1.6 cooled 6 melts of about 101 atoms (starting temperature 2800 to 3000 K) at 76 to 81 K/ps, with its pressure corrected to DFT's, to 45% of their starting temperature, and then to 300 K in a few ps. r²SCAN+rVV10 then relaxed each glass's atoms and volume at 0 K. Springs kept the hot anions from pairing. So fast a quench leaves more disorder than a real glass has, and the composition may really crystallise or unmix. VASP then calculated the cells in r²SCAN+rVV10 at one k-point, without spin. A cell counts as relaxed if no force is over 0.15 eV/Å. A learned potential proposes how the ions follow a strain or a field, and directions in which it slides are pinned. That can leave one cell's modulus a fifth too high. The moduli are Voigt's averages, an upper bound. Neighbours are counted within 1.32 times the cation's usual distance to its three nearest anions, and their means are over the cations. The mean bond length averages each kind of bond's median. The formation energy is from the elements' crystals and molecules, whose runs had their own cutoff and k-meshes, with no correction. The electrons' responses are plain r²SCAN's. The spectrum is of independent electrons on a finer mesh, with the empty bands raised by HSE06's shift. Tauc's line is fitted where α is 30,000 to 200,000 per cm, and no gap is given where it ends well below the cells' lowest transitions. The index is at 633 nm, from ε∞ in a finite field, with that spectrum's dispersion.", "check_against_measurements": {"summary": "Against measurements on dense films and bulk glasses of oxides and oxynitrides, this method's mean error, and its root-mean-square error in a change, were: density 1% low and 5% (45 cases); Young's modulus 18% low and 21% (29 cases); index 1% high and 3% (34 cases); dielectric constant κ 3% low and 37% (76 cases); Tauc gap 13% low and 23% (31 cases, and 1 with no value). Over amorphous materials of all sorts, they were 1% high and 2% for 50 bond lengths, and 1% high and 13% for 53 coordination numbers. No formation energy or thermal conductivity was compared.", "properties": {"density": {"bar": "met", "least_change_taken_as_resolved": "12%"}, "Young's modulus": {"bar": "missed, with an error in a change of 21% (23% among films), against a bar of 11% and 64% for predicting no change", "least_change_taken_as_resolved": "26%"}, "refractive index": {"bar": "missed, with an error in a change of 4.1% among films, against a bar of 3.5% and 19% for predicting no change", "least_change_taken_as_resolved": "7%"}, "dielectric constant κ": {"bar": "missed, with an error in a change of 37% (45% among films), against a bar of 15% and 90% for predicting no change", "least_change_taken_as_resolved": "57%"}, "Tauc gap": {"bar": "missed, with an error in a change of 23%, against a bar of 9% and 39% for predicting no change", "least_change_taken_as_resolved": "26%"}, "mean bond length": {"bar": "missed, with an error in a change of 2.7% among films, against a bar of 2% and 22% for predicting no change", "least_change_taken_as_resolved": "4%"}, "mean coordination number": {"bar": "missed, with an error in a change of 13% (15% among films), against a bar of 10% and 69% for predicting no change", "least_change_taken_as_resolved": "17%"}}}, "density_g_per_cm3": {"mean": 3.343, "standard_error": 0.042, "cells": 6}, "youngs_modulus_gpa": {"mean": 62.713, "standard_error": 5.368, "cells": 5}, "refractive_index": {"mean": 1.652, "standard_error": 0.011, "cells": 4}, "static_dielectric_constant": {"mean": 6.866, "standard_error": 0.234, "cells": 4}, "mean_coordination": {"mean": 3.618, "standard_error": 0.03, "cells": 6}, "mean_bond_length_angstrom": {"mean": 1.647, "standard_error": 0.003, "cells": 6}, "formation_energy_ev_per_atom": {"mean": -2.235, "standard_error": 0.009, "cells": 6}, "reuss_lower_bound_on_youngs_modulus_gpa": 53.245, "neighbours": {"B": {"O": {"number": 3.161, "median_distance_angstrom": 1.38}}, "O": {"B": {"number": 1.535, "median_distance_angstrom": 1.38}, "Zn": {"number": 1.205, "median_distance_angstrom": 1.988}}, "Zn": {"O": {"number": 4.436, "median_distance_angstrom": 1.988}}}, "notes_on_the_results": {"remarks": ["Cell 6 gave no elastic constants. They came out unstable, which this method's noise can cause.", "HSE06's highest filled and lowest empty levels at Γ, which may be a defect's, lie 5.18, 5.30, 5.01, 5.10 eV apart in the cells. It puts the six levels on each side of the gap 1.38 eV further apart, on average, than r²SCAN does.", "No Tauc gap is given, since the fitted line ends below the cells' lowest transitions.", "The cells' own indices are 1.626, 1.666, 1.644, 1.672, and those cells' mean density is 3.339 g/cm³."]}, "run_times": ["melt and quench on the learned potential PET-MAD-S 1.6 (with VASP's single points, to correct its pressure), 4 runs (102 atoms): 2,417 to 5,220 s each on 16 vCPUs (AMD EPYC, Intel Xeon).", "r²SCAN+rVV10 relaxation in VASP, 6 runs (100 to 102 atoms): 446 to 4,279 s each on 16 vCPUs (AMD EPYC).", "r²SCAN response to a field in VASP, 4 runs (100 to 102 atoms): 914 to 3,742 s each on 16 vCPUs (AMD EPYC, Intel Xeon).", "r²SCAN+rVV10 force constants in VASP, 4 runs (100 to 102 atoms): 851 to 1,162 s each on 16 vCPUs (AMD EPYC, Intel Xeon).", "r²SCAN+rVV10 elastic constants in VASP, 5 runs (100 to 102 atoms): 1,306 to 2,323 s each on 16 vCPUs (AMD EPYC, Intel Xeon).", "HSE06 levels in VASP, 4 runs (100 to 102 atoms): 160 to 219 s each on 16 vCPUs (AMD EPYC).", "r²SCAN optical spectrum in VASP, 4 runs (100 to 102 atoms): 595 to 1,850 s each on 16 vCPUs (AMD EPYC).", "melt and quench on the learned potential PET-MAD-S 1.6 (with VASP's single points, to correct its pressure), 2 runs (100 atoms): 7,097 to 7,144 s each on 4 vCPUs (AMD EPYC).", "r²SCAN+rVV10 elastic constants in VASP, with no result: 1,970 s on 16 vCPUs (AMD EPYC)."]}